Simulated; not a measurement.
{"formula": "CrNi8Ir2", "space_group": "C2/m", "property": "relaxed structure and formation energy", "method": {"name": "r²SCAN", "program": "dft", "known_error": "On magnetic metals in our tests, it missed measured formation enthalpies by 0.08 eV per atom and volumes by 2% on average. Its competing phases and elements may have used any of our builds. Put on one zero, their energies agreed within 0.13 meV per atom in nine of ten, but about one magnetic run in fifty ended in another state."}, "notes": ["A learned potential took the relaxation's first steps, and DFT finished it. No distortion of lower symmetry was looked for, except any that an order of spins or orbitals brings, so the crystal may be unstable against one.", "The values with spin–orbit coupling rest on a further run, with no atom moved and the spins started along c. All the others leave it out.", "The hull is built from a list of measured and predicted phases of these elements, in the same method. Most of those were relaxed by a learned potential and then loosely by DFT, which in a few left the potential's cell as it was.", "In our tests the cohesive energies of 22 transition metals missed by 0.4 eV per atom on average, and a compound carries its elements' errors in proportion.", "The states at the Fermi level are averaged over about 0.1 eV.", "A label such as Ni1 counts that element's sites, in the structure's order.", "The formation energy is relative to antiferromagnetic bcc Cr, ferromagnetic fcc Ni and fcc Ir.", "Our list of phases has no other structure of this formula, so none was compared.", "r²SCAN puts the magnetic metals Cr, Fe and Co too low in energy beside many of their compounds, so one that has been made can seem unstable, most of all where that element is among its competing phases. In our tests, the formation energies of CoSb, Co₂P, Zr₂Co, HfCo₂, FeGe, FeSi and Cr₃Si lay about 0.1 to 0.2 eV per atom above measured ones, but those of Pt's alloys with Cr or Fe (CrPt₃, FePt, FePt₃ and Fe₃Pt) lay about as far below.", "r²SCAN can give a metal moments that are too large, or that the real one lacks, and can choose the wrong order."], "structure": {"cell": {"a": 12.832, "b": 3.594, "c": 5.686, "beta": 105.85}, "sites": [["Cr", "2a", 0, 0, 0], ["Ni", "4i", 0.0876, 0, 0.4526], ["Ni", "4i", 0.1805, 0, 0.9132], ["Ni", "4i", 0.3665, 0, 0.8193], ["Ni", "4i", 0.4547, 0, 0.2721], ["Ir", "4i", 0.2748, 0, 0.3595]], "relaxed_in": "r²SCAN", "before_relaxation": {"source": "a calculated one from the Alexandria database", "space_group": "C2/m", "cell": {"a": 12.908, "b": 3.612, "c": 5.728, "beta": 106.07}, "sites": [["Cr", "2a", 0, 0, 0], ["Ni", "4i", 0.0875, 0, 0.4464], ["Ni", "4i", 0.1792, 0, 0.9134], ["Ni", "4i", 0.3679, 0, 0.8219], ["Ni", "4i", 0.4552, 0, 0.2684], ["Ir", "4i", 0.2755, 0, 0.3609]]}}, "values": {"formation_energy_eV_per_atom": 0.026, "energy_above_hull_meV_per_atom": 94, "cohesive_energy_eV_per_atom": 4.97, "band_gap_eV": 0.0, "states_at_fermi_level_per_eV_per_atom": 1.09, "unenhanced_sommerfeld_coefficient_mJ_per_K2_per_mol_of_atoms": 2.58, "density_g_per_cm3": 11.93, "volume_Å3_per_atom": 11.47, "magnetic_order": "ferrimagnetic", "kind_of_order_is_decided_in_this_method": true, "net_moment_μB_per_formula_unit": 1.88, "formation_energy_with_spin_orbit_eV_per_atom": 0.021, "band_gap_with_spin_orbit_eV": 0.0, "states_at_fermi_level_with_spin_orbit_per_eV_per_atom": 1.12, "dimensions_of_bonding": 3, "is_polar": false, "nearest_neighbours_Å": {"Ni–Ni": 2.45, "Ni–Ir": 2.49, "Cr–Ni": 2.5}, "neighbours": {"Cr": "12 Ni (6 at 2.50, 2 at 2.51 and 4 at 2.54 Å) [cuboctahedron]", "Ni1": "8 Ni at 2.45 to 2.56 Å, 1 Cr at 2.51 Å and 3 Ir (2 at 2.54 and 1 at 2.60 Å) [cuboctahedron]", "Ni2": "3 Ir (1 at 2.49 and 2 at 2.54 Å), 1 Cr at 2.50 Å and 8 Ni at 2.52 to 2.58 Å [cuboctahedron]", "Ni3": "7 Ni at 2.49 to 2.58 Å, 2 Cr at 2.50 Å and 3 Ir at 2.56 Å [cuboctahedron]", "Ni4": "9 Ni at 2.49 to 2.54 Å, 1 Ir at 2.49 Å and 2 Cr at 2.54 Å [cuboctahedron]", "Ir": "10 Ni at 2.49 to 2.60 Å and 2 Ir at 2.60 Å [cuboctahedron]"}, "shortest_distances_of_other_pairs_Å": {"Cr–Ir": 3.56, "Cr–Cr": 3.59}, "lowest_mixture_of_other_formulas": [{"formula": "Ni", "share_of_atoms": 0.727}, {"formula": "CrIr3", "space_group": "Pm-3m", "share_of_atoms": 0.182, "formation_energy_eV_per_atom": -0.249, "structure_is_from": "the Materials Project"}, {"formula": "CrIr", "space_group": "Pmma", "share_of_atoms": 0.091, "formation_energy_eV_per_atom": -0.249, "structure_is_by_analogy": true}], "energy_above_that_mixture_meV_per_atom": 94}, "run_times": {"relaxation_and_ground_state": ["The learned potential PET-OMat, first guess at the structure, which DFT may not use (11 atoms): 13 s on 4 vCPUs (AMD EPYC).", "r²SCAN single point, 2 runs (11 atoms): 16 s (240 k-points, light settings) and 23 s (80 k-points, spin-polarised) on 4 vCPUs (Intel Xeon).", "r²SCAN single point, 12 runs (spin-polarised): from 9 s (11 atoms, 240 k-points, light settings) to 48 s (22 atoms, 378 k-points) on 16 vCPUs, summing to 5.0 min.", "r²SCAN relaxation, 4 runs (spin-polarised): from 31 s (11 atoms, 336 k-points, 6 steps) to 43 s (22 atoms, 180 k-points, 5 steps) on 16 vCPUs (AMD EPYC), summing to 2.5 min.", "r²SCAN single point with band energies, 2 runs (11 atoms, 800 k-points, bands at 241 k-points, spin-polarised): 41 to 46 s each on 16 vCPUs (AMD EPYC).", "r²SCAN single point with density of states (11 atoms, 196 k-points, 1,568-point k-mesh for the density of states, spin-polarised): 26 s on 16 vCPUs (AMD EPYC).", "r²SCAN+SOC single point with density of states (11 atoms, 196 k-points, 1,568-point k-mesh for the density of states): 1.9 min on 16 vCPUs (AMD EPYC).", "Together these used 3.1 vCPU-hours."]}}